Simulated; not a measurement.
{"formula": "CdCo2F6", "space_group": "P-31m", "property": "effective masses", "method": {"name": "r²SCAN+U without spin–orbit coupling or phonons, as the bare bands' conductivity masses, averaged over each edge's carriers at 300 K", "program": "The DFT code and BoltzTraP2 26.3.1"}, "notes": ["A carrier's mass is the harmonic mean over directions.", "The distance to the next band is the least at one k-point, among the states within 0.1 eV of the edge.", "The moments are held in their order, which a real crystal may have lost at 300 K. Another order, even of nearly the same energy, can halve or double a heavy mass.", "Values are capped at 50 mₑ. A heavier mass is only rough, and the interpolation's noise can make it far too light.", "These masses can depend strongly on the U, and with the same U two codes differed by a quarter in one of our tests. Real carriers in such a crystal may hop as small polarons, which are left out.", "The remaining notes are on the crystal's structure and ground state.", "In our tests on five chlorides and bromides, the gap in r²SCAN with a U was up to 1.5 eV too narrow. We have tested no fluoride, whose gap may be several eV too narrow.", "r²SCAN+U can choose the wrong magnetic order, or give one to a crystal that really has none."], "caution": "Some of these results are doubtful; see the notes after them.", "structure": {"cell": {"a": 5.327, "c": 4.681}, "sites": [["Cd", "1a", 0, 0, 0], ["Co", "2d", "1/3", "2/3", 0.5], ["F", "6k", 0.3471, 0, 0.2719]], "relaxed_in": "r²SCAN+U (U = 2.3 eV on Co)", "starting_structure": "a calculated one from the Alexandria database"}, "values": {"electron_mass_mₑ": 0.5, "electron_masses_by_direction_mₑ": {"in the ab plane": 0.49, "along c": 0.52}, "electron_density_of_states_mass_mₑ": 0.5, "effective_density_of_conduction_states_at_300_K_per_cm3": 8.7e+18, "distance_to_the_next_conduction_band_of_its_spin_eV": 0.79, "hole_mass_mₑ": 15, "hole_masses_by_direction_mₑ": {"in the ab plane": 9.9, "along c": "over 50"}, "hole_density_of_states_mass_mₑ": 18, "effective_density_of_valence_states_at_300_K_per_cm3": 1.9e+21, "distance_to_the_next_valence_band_of_its_spin_eV": 0.0}, "ground_state": {"method": "r²SCAN+U", "program": "dft", "energy_above_hull_meV_per_atom": 25, "magnetic_order": "antiferromagnetic", "kind_of_order_is_decided_in_this_method": false}, "notes_on_the_results": {"notes": ["Holes: 9.94 mₑ in the ab plane and 4600 along c, with a harmonic mean of 14.9. Their density-of-states mass, with all bands and valleys, is 18.2 mₑ. Two bands of one spin meet at the edge, to within 5 meV.", "The magnetic cell is twice as large as the crystal's primitive cell. That folds the bands, so the next band can be the same one, brought from another wavevector.", "The remaining notes are on the crystal's structure and ground state.", "The magnetic order is undecided, since the lowest states are too close to rank with confidence.", "The gap depends on the order: in r²SCAN+U and on the same k-points, another state, with a net moment of 6.0 μB per formula unit, has a gap that is 0.12 eV narrower."], "on_the_method": {"known_error": "We have no test on magnets or on bands as narrow as its holes', whose masses depend strongly on the functional and the U, and whose real carriers often hop as small polarons."}}, "run_times": {"this_property": ["r²SCAN+U single point with band energies, 6 runs (18 atoms, 196 k-points, spin-polarised): from 13 s (bands at 29 k-points) to 97 s (bands at 320 k-points) on 16 vCPUs, summing to 3.3 min.", "BoltzTraP2, band interpolation and Boltzmann transport (18 atoms, 10 bands, 98 irreducible k-points): 6 s on 4 vCPUs (AMD EPYC).", "Together these used 54 vCPU-minutes."]}}